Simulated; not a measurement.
{"formula": "V6FeRu", "space_group": "Pm-3", "property": "magnetic moments under pressure", "method": {"name": "r²SCAN, from cells of slightly less and more volume with the shape and atoms relaxed, at 0 K", "program": "dft", "known_error": "In our tests of r²SCAN on three strongly magnetic metals, the net moment's fall with pressure was within 12% of the measured one in two of them, but three times too small in YFe₂, and in 29 crystals whose d ln m/d ln V was 1 or more, another meta-GGA found no magnetic order in half, and typically differed by a factor of two in the rest."}, "notes": ["The remaining notes are on the crystal's structure and ground state.", "r²SCAN puts the magnetic metals Cr, Fe and Co too low in energy beside many of their compounds, so one that has been made can seem unstable, most of all where that element is among its competing phases.", "r²SCAN can give a metal moments that are too large, or that the real one lacks, and can choose the wrong order."], "structure": {"cell": {"a": 4.701}, "sites": [["V", "6f", 0.2472, 0, 0.5], ["Fe", "1a", 0, 0, 0], ["Ru", "1b", 0.5, 0.5, 0.5]], "relaxed_in": "r²SCAN", "starting_structure": "a calculated one from the Alexandria database"}, "values": {"log_moment_slope_with_log_volume": 3.85, "hydrostatic_bulk_modulus_GPa": 208}, "ground_state": {"method": "r²SCAN", "program": "dft", "energy_above_hull_meV_per_atom": 40, "magnetic_order": "antiferromagnetic"}, "notes_on_the_results": {"notes": ["With 2% less and more volume (steps of 0.02 in ln V), and the shape and atoms relaxed, in the same magnetic order, the pressure changes by +4.32 and −3.99 GPa, which is a bulk modulus of 208 GPa.", "The integral of the spin density's size, which is 0.34 μB per atom, changes by −8.16% when squeezed and by +7.25% when stretched, so d ln m/d ln V is 3.85."]}, "run_times": {"this_property": ["r²SCAN relaxation in a fixed cell, 3 runs (16 atoms, 432 k-points, spin-polarised, 3 steps): 22 to 33 s each on 16 vCPUs (Intel Xeon), summing to 88 s."]}}